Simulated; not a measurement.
{"formula": "Na2Mg(CO3)2", "space_group": "R-3", "property": "the elastic constants, and the bulk, shear and Young's moduli", "method": {"name": "small strains, starting from the crystal as relaxed in PBE", "program": "our DFT code", "run_in": "PBE", "as_run": ["Our DFT code strained the relaxed crystal, in PBE."], "by_quantity": ["bulk modulus: PBE, Hill's mean"], "in_general": "The cell is strained slightly along each independent direction, its atoms are relaxed, and the elastic constants are read from the stresses, in the ground state's own method and magnetic order. The moduli are Hill's means for a dense polycrystal at 0 K. They say how a perfect crystal gives at first, and nothing of when it yields or breaks. Our DFT code, VASP or ABINIT gives the forces and stresses, and our own scripts fit the constants to them. Outside our DFT code they also relax the atoms, and they correct VASP's stress for its cutoff."}, "notes": ["Our DFT code strained the relaxed crystal, in PBE."], "caution": "Some of these results are doubtful; see the notes after them.", "values": {"bulk_modulus_in_GPa": 62, "shear_modulus_in_GPa": 34, "Young's_modulus_in_GPa": 85}, "structure": {"cell": {"a": 4.992, "c": 16.669}, "sites": [["Na", "6c", 0, 0, 0.2012], ["Mg", "3a", 0, 0, 0], ["C", "6c", 0, 0, 0.409], ["O", "18f", 0.0442, 0.4533, 0.2564]], "relaxed_in": "PBE", "starting_structure": "a measured one from the Crystallography Open Database"}, "notes_on_the_results": {"notes": ["Elastic constants in GPa (atoms relaxed under strains of about 1%, x along a and y in the plane of a and b): C₁₁ = 161, C₁₂ = 42.8, C₁₃ = 22.5, C₃₃ = 87.4, C₄₄ = 18.5, C₁₄ = −11.5, C₁₅ = 3.8.", "A polycrystal, by Hill's mean: bulk modulus 61.6 GPa, shear modulus 33.7 GPa, Young's modulus 85.5 GPa, Poisson's ratio 0.27. The crystal is so anisotropic that the mean is only a rough guide, since Reuss's and Voigt's bounds put the shear modulus between 26.7 and 40.7 GPa."]}, "run_times": {"this_calculation": ["Our DFT code, PBE relaxation in a fixed cell for the elastic constants, 4 runs (11 atoms, 196 k-points): from 8 s (6 steps) to 9 s (5 steps) on 16 vCPUs (AMD EPYC), summing to 33 s.", "Our DFT code, PBE relaxation in a fixed cell for the elastic constants (11 atoms, 196 k-points, 1 step): 5 s on 4 vCPUs (AMD EPYC).", "Together these used 9.1 vCPU-minutes."]}}